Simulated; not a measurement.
{"property": "migration barrier, by several methods", "host": "BAs", "host_structure": "zinc-blende", "defect": "interstitial P", "charge": 1, "unpaired_electrons": 0, "definition": "The highest point of the lowest path that was found on which the guest can travel without end in at least one direction, counted from the defect's lowest form (a form is a relaxed local minimum), at a fixed charge and spin. As for diffusion in equilibrium, the path needn't pass through that form, though a guest that starts there has to get out of it first. The guest may take a host atom's site while that atom stays beside it (within 3.3 Å for the lowest form, unless the path has a lower one, and about 4.7 Å on the way, or 0.3 Å more in the larger cell). It leaves out the energy to form the defect, and any trapping at others. That path is r²SCAN's, for travel in all three dimensions. A rough first look in r²SCAN tried the charges +3, +1, 0 and −1. This one was taken as the lowest of those over part of the gap. It needn't be the stable one at a given Fermi level.", "in_every_method": "The structures are r²SCAN's, in fixed supercells on the host's r²SCAN lattice, and the other methods' values are at those. A method shares the doubts of those that it builds on. There is no zero-point, thermal or spin–orbit term, and the two functionals have no added dispersion term. The values are for supercells with no spin polarisation, and a state with opposite moments on two parts of the defect can be lower. A charged cell has a uniform background, and no correction, which would nearly cancel in a barrier.", "check_against_measurements": "Only the two functionals were set against measurements of anything like this defect. The search can miss a lower form or path, which no later method would mend, and a measured barrier can include trapping or be along a harder direction.", "methods": [{"method": "r²SCAN", "program": "dft", "how": "Plane-wave PAW DFT, on the host's r²SCAN lattice, with the supercell fixed and all atoms free. Forms were relaxed from many starts and joined by climbing-image elastic bands, in r²SCAN at 420 eV, in 64 sites with 2×2×2 k-points. The search then went on from its low forms and hops in 216 sites with one mean-value k-point. In all it took 167 relaxations and 126 bands in r²SCAN. r²SCAN's barrier is from single points on the deciding structures, at 520 eV with 2×2×2 k-points. Those runs were made earlier, and aren't among the times below.", "known_error": "It missed 10 loosely measured barriers of interstitials, most in nitrides, by 0.43 eV on average (at worst 1.15 too low).", "barrier_eV": 1.42}, {"method": "HSE06", "program": "dft", "how": "r²SCAN's value, plus the change from r²SCAN to HSE06 in self-consistent single points, in 64 sites at 520 eV with 2×2×2 k-points.", "known_error": "With its own structures it did about as well as r²SCAN on those.", "barrier_eV": 1.32}, {"method": "RPA+ on r²SCAN's orbitals", "program": "dft", "how": "r²SCAN's value, plus the change from r²SCAN to exact exchange with random-phase correlation and a local short-range correction, evaluated once on r²SCAN's orbitals. That is for the whole cell of 64 sites at 500 eV, without the cores' correlation, at the one k-point (½, ½, 0).", "known_error": "It wasn't checked on this sort of defect, and was no nearer than r²SCAN to other guests' measured barriers. Another k-point moved its change by up to 0.24 eV in a test with a small gap, and by 0.03 or less in four others.", "barrier_eV": 1.19, "each_run_with_its_scf": ["13.2 minutes on 32 vCPUs, with 18 GiB", "12.3 minutes on 32 vCPUs, with 18 GiB"]}, {"method": "RPA+ on HSE06's orbitals", "program": "dft", "how": "HSE06's value, plus the change from HSE06 to exact exchange with random-phase correlation and a local short-range correction, evaluated once on HSE06's orbitals. That is for the whole cell of 64 sites at 500 eV, without the cores' correlation, at the one k-point (½, ½, 0).", "known_error": "It wasn't checked on this sort of defect, and was no nearer than r²SCAN to other guests' measured barriers. Other k-points moved its change by up to 0.05 eV in five hops in Si and Ge.", "barrier_eV": 1.21, "each_run_with_its_scf": ["15.3 minutes on 32 vCPUs, with 21 GiB", "16.1 minutes on 32 vCPUs, with 21 GiB"]}, {"method": "CCSD(T) embedded in RPA+", "program": "dft", "how": "The value in RPA+ on HSE06's orbitals, plus the change when coupled cluster with singles, doubles and perturbative triples replaces it for a region around the defect, in the same cell and at the same k-point. It keeps about 8 to 11 virtual natural orbitals for each occupied one, with an MP2 correction for more. The rest of the crystal stays in RPA+.", "known_error": "It wasn't checked on this sort of defect, and was no nearer than r²SCAN to other guests' measured barriers. A larger region or more virtual orbitals moved it by up to 0.03 eV in five simple closed-shell hops.", "why_null": "It wasn't run, since a region of whole shells, with all the nearest neighbours of the atoms that change, would have over about 48 occupied orbitals, the limit that was set for these machines' memory.", "barrier_eV": null}], "structures": {"about": "r²SCAN's places in the smaller cell, in Å, of the atoms near the change, at the minimum and then at the saddle, where like atoms are paired by nearness. The saddle needn't lie beside the minimum, so the arrows needn't show a single hop, and an atom's periodic image may be nearer to the guest than the place that is shown.", "unit_cell_ang": [[4.784, 0.0, 0.0], [0.0, 4.784, 0.0], [0.0, 0.0, 4.784]], "supercell_ang": [[0.0, 0.0, 9.568], [9.568, 0.0, 0.0], [0.0, 9.568, 0.0]], "atoms": ["P 0.00 0.00 0.00 → 0.27 -0.64 -0.22", "B -1.02 -1.09 -1.09 → -1.93 -1.14 -1.22", "B -2.48 -0.68 -0.68 → -1.99 1.48 1.45", "As -1.99 0.78 0.78 → -1.33 0.71 -0.23", "B 0.75 -1.11 1.34 → 0.81 -1.26 1.43", "B 0.75 1.34 -1.11 → 0.65 1.33 -1.15", "As -0.44 -2.38 -2.38 → -0.59 -2.31 -2.30", "As -3.19 0.19 -2.33 → -3.10 0.10 -2.38", "As -3.19 -2.33 0.19 → -3.01 -2.29 0.11", "As -0.62 2.49 2.49 → -0.61 2.52 2.52", "As -3.16 -0.07 2.64 → -3.04 0.11 2.52", "As -3.16 2.64 -0.07 → -3.13 2.62 0.14", "As 1.86 -2.34 0.10 → 1.95 -2.46 0.14", "As 1.85 0.10 -2.34 → 1.84 0.08 -2.34", "B -4.36 1.39 -1.16 → -4.23 1.31 -1.10", "B -4.36 -1.16 1.39 → -4.20 -1.09 1.30", "As -0.60 2.47 -2.27 → -0.63 2.53 -2.32", "B 3.00 -1.10 -1.10 → 3.02 -1.12 -1.10", "B 0.65 -3.54 -1.09 → 0.61 -3.52 -1.08", "B 0.65 -1.09 -3.54 → 0.59 -1.10 -3.50", "As 1.82 2.55 0.12 → 1.78 2.49 0.12", "As 1.82 0.12 2.55 → 1.83 0.10 2.53", "B -1.79 3.72 -1.12 → -1.83 3.72 -1.08", "As -5.43 0.12 0.12 → -5.39 0.10 0.10", "B -4.20 1.32 3.72 → -4.22 1.31 3.70", "B -1.79 3.69 3.69 → -1.81 3.71 3.70", "B -4.20 3.72 1.32 → -4.26 3.76 1.33", "B -4.23 -3.51 -1.10 → -4.19 -3.49 -1.10", "B -4.23 -1.10 -3.51 → -4.24 -1.11 -3.55", "B -1.80 -3.48 -3.48 → -1.80 -3.49 -3.50"]}, "run_times": ["r²SCAN single point, in the DFT code, 2 runs (65 atoms): 19 to 20 s each on 16 vCPUs (AMD EPYC).", "HSE06 single point, in the DFT code, 2 runs (65 atoms): 84 to 90 s each on 16 vCPUs (AMD EPYC).", "RPA+ single point on r²SCAN's orbitals, in the DFT code, 2 runs (65 atoms): 739 to 796 s each on 32 vCPUs (AMD EPYC).", "RPA+ single point on HSE06's orbitals, in the DFT code, 2 runs (65 atoms): 922 to 966 s each on 32 vCPUs (AMD EPYC)."]}